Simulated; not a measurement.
{"material": "amorphous SiO₂/largely crystalline HfO₂ with an oxide layer of 75% Al and 25% Sr", "family": "dipole layers between amorphous silica and largely crystalline hafnia", "design": {"dopant": "Al", "codopant": "Sr", "share": 25}, "added_cations_1e14_per_cm2": {"Al": 5.44, "Sr": 1.81}, "method": "Learned potentials made this structure. NEP89 quenched the two films, and PET-MAD relaxed them, and then, with every mass set to 25 u, melted the middle of the stack at 5000 K, held it at 3200 K for 4.5 ps, cooled it to 1400 K in 9 ps and then to 100 K, and relaxed it. r²SCAN at 500 eV (PAW, Γ point, dipole correction) then relaxed it for up to 12 steps, towards 0.12 eV/Å. Atoms tagged 0 stayed where the potentials put them, and those tagged 2 moved as one body. The undoped stacks' and crystalline oxides' values were calculated beforehand in the DFT code, with the same PAW files. A threshold shift is the vacuum step of a blank, which is the same stack with a layer of HfO₂, less this stack's.", "check_against_measurements": "This method missed its check: for six elements, differences between mean shifts were 0.32 V off, where 0.25 was allowed and predicting no change gives 0.44. That supports a large change's direction, and not its size. The other quantities are unchecked. Measured with Al alone, in other stacks: +40 mV for each 10¹⁴/cm² (Suarez-Segovia et al., IEEE Electron Device Letters), and +0.12 V for 0.56 nm of its oxide (Zheng et al., IEEE Transactions on Electron Devices, 2022). Measured with Sr alone, in other stacks: the most negative of five caps of unknown dose (Kirsch et al., Applied Physics Letters, 2008), whose shifts were 0.25 to 0.6 V in size (Sivasubramani et al., VLSI Symposium 2007).", "limits": "There is no silicon channel, gate metal or fixed charge, and the layer was put at the interface by hand. The potentials have no explicit long-range electrostatics. PET-MAD's energies favour large dipoles more than r²SCAN's do, so it probably exaggerates differences between layers. The slab's free faces can set its gap. The melt's height is fixed by an assumed volume for each oxide, which the added thickness mostly repeats.", "note": "This is one small glass. Its step scatters from glass to glass by 0.6 to 1.2 V, depending on the layer, so only the mean of many is a prediction. A state's shares are as the DFT code divides it among the atoms, and another division would give other shares.", "zero_of_the_shifts": "The blank only adds HfO₂ to HfO₂, which should shift nothing, yet its vacuum step lies 0.26 ± 0.05 V from that of the stack with no layer, for an unknown cause. So the zero of these shifts is unsure by about that much, and those from the blank were mostly more negative than the measured ones. This layer's mean shift is negative from the blank and positive from the stack with no layer, so the calculation doesn't show which way it moves a threshold.", "threshold_shift_of_all_cells_V": {"mean": -0.218, "standard_error": 0.081, "cells": 128, "mean_from_the_stack_with_no_layer": 0.046}, "r2SCAN": {"vacuum_step_hafnia_less_silica_eV": -1.427, "slab_gap_eV": 4.12, "highest_filled_state_shares": {"O": 0.95, "Si": 0.03, "Hf": 0.0, "Sr": 0.01, "Al": 0.01}, "lowest_empty_state_shares": {"O": 0.4, "Si": 0.0, "Hf": 0.6, "Sr": 0.0, "Al": 0.0}, "threshold_shift_V": 0.401, "largest_force_left_eV_per_angstrom": 0.108, "dopants": {"Al": {"effective_coordination_number": 4.24, "oxygen_bond_angstrom": 1.798, "share_of_its_oxygens_on_Si": 0.5, "share_of_its_oxygens_on_Hf": 0.55}, "Sr": {"effective_coordination_number": 5.0, "oxygen_bond_angstrom": 2.608, "share_of_its_oxygens_on_Si": 0.89, "share_of_its_oxygens_on_Hf": 0.22}}, "Si_O_Si_bridges": 39, "oxygens_on_one_Si": 18, "O_O_bonds": 0}, "structure_from_the_learned_potentials": {"cell_angstrom": [10.5, 10.5, 29.0], "elements": "O Si O Si O O O O O O Si O Si O O O O Si O Si O O O Si O O Si O O O O Si Si Si O O Si O Si O O O O O O O Si Si Si O Si O Si Si O Si O O O O Si O Si Si O O O O O O Si O O Hf O O O O O O O Hf O O Hf O O Hf Hf Hf Hf O O O O O Hf O O O O O Hf O Hf Hf Hf O Hf O Hf Hf O O O Hf O Hf Hf O O O O Hf O O O O O O Hf O O Hf O O Hf O O Hf Hf O O O Sr O O O Al O Al Al O O Sr Al O Al O O Al O O", "tags": "1000110001011011010110111001100111110001110011100010011110000100000001001121121222111222111222112121122121211221121121122122122221122211211222111111111111111111111", "positions_angstrom": [[1.132, 3.775, 10.356], [8.499, 0.38, 6.681], [6.005, 5.307, 8.273], [9.253, 5.872, 7.216], [6.683, 1.648, 12.378], [6.928, 3.464, 10.178], [2.183, 1.842, 8.462], [8.112, 10.235, 8.124], [0.698, 2.908, 6.541], [6.723, 8.728, 9.404], [9.8, 2.844, 7.388], [7.501, 6.607, 10.709], [1.013, 2.288, 9.571], [5.594, 0.103, 7.655], [2.282, 9.253, 14.881], [8.909, 2.426, 11.288], [1.512, 9.627, 8.13], [7.474, 1.552, 15.067], [10.091, 1.973, 8.725], [8.103, 7.641, 9.653], [4.502, 4.19, 10.166], [7.318, 10.379, 5.669], [6.723, 0.925, 10.002], [3.469, 9.113, 13.794], [7.402, 3.122, 14.717], [7.854, 5.862, 6.384], [1.434, 7.113, 6.367], [0.301, 1.918, 13.161], [2.877, 8.236, 10.086], [1.994, 0.681, 6.101], [9.397, 4.352, 7.755], [3.335, 3.922, 16.427], [10.136, 1.443, 11.817], [1.413, 4.853, 11.624], [9.33, 0.057, 11.915], [4.793, 8.514, 14.477], [5.011, 2.874, 6.466], [5.503, 6.865, 6.166], [4.252, 7.87, 6.174], [2.38, 4.327, 17.768], [9.252, 8.568, 10.289], [0.864, 1.24, 10.767], [9.069, 6.907, 8.479], [4.816, 9.271, 5.458], [4.455, 5.107, 16.624], [3.976, 10.474, 13.05], [4.415, 4.146, 11.878], [2.5, 8.381, 8.522], [2.096, 2.129, 6.857], [8.59, 2.023, 6.659], [1.966, 7.845, 11.431], [5.71, 4.23, 5.885], [5.738, 3.947, 9.149], [9.751, 9.022, 11.725], [0.867, 8.954, 11.727], [7.329, 2.081, 10.983], [1.267, 6.422, 11.105], [1.685, 7.072, 7.986], [0.053, 6.23, 6.248], [9.991, 10.393, 6.375], [1.025, 9.971, 6.6], [3.098, 7.971, 12.592], [6.66, 10.376, 8.836], [6.28, 5.552, 6.672], [3.852, 8.416, 7.64], [5.303, 1.534, 5.584], [3.381, 3.003, 6.432], [5.571, 2.79, 8.011], [1.128, 8.597, 5.772], [0.485, 4.766, 12.962], [5.718, 0.02, 6.031], [2.946, 6.941, 5.681], [10.049, 10.284, 18.079], [8.308, 3.956, 16.497], [6.361, 9.273, 21.722], [6.074, 0.708, 14.774], [6.864, 7.132, 18.022], [6.359, 4.027, 21.724], [9.792, 4.314, 17.903], [8.112, 3.7, 23.535], [8.111, 8.952, 23.535], [4.609, 5.141, 22.017], [4.563, 4.89, 19.843], [9.7, 7.242, 18.265], [8.396, 7.575, 16.682], [9.86, 9.275, 21.719], [1.118, 1.258, 23.482], [8.11, 10.39, 22.009], [0.824, 5.877, 17.852], [2.736, 3.478, 19.619], [6.638, 2.831, 19.592], [9.863, 1.3, 21.528], [4.612, 1.258, 23.482], [2.857, 4.028, 21.724], [7.395, 8.646, 15.112], [0.79, 0.917, 15.861], [4.611, 10.388, 22.01], [8.526, 1.972, 19.162], [1.108, 3.698, 23.542], [4.55, 10.048, 19.759], [8.039, 9.725, 19.928], [6.36, 6.551, 21.532], [2.86, 7.804, 23.114], [8.084, 4.26, 20.096], [2.86, 2.552, 23.109], [5.367, 5.749, 18.242], [9.86, 2.554, 23.11], [1.139, 9.425, 20.067], [1.156, 9.686, 16.492], [1.106, 8.952, 23.536], [1.11, 5.139, 22.017], [9.838, 8.905, 19.443], [6.414, 0.953, 18.542], [2.863, 1.305, 21.522], [8.036, 1.679, 16.61], [9.926, 3.331, 19.654], [4.606, 3.698, 23.538], [6.219, 9.022, 18.83], [2.915, 8.757, 19.329], [9.863, 4.024, 21.723], [8.103, 1.262, 23.479], [1.078, 4.947, 19.884], [1.116, 6.511, 23.486], [1.109, 10.391, 22.009], [3.926, 2.416, 16.714], [2.865, 6.554, 21.53], [2.859, 9.279, 21.727], [9.86, 6.55, 21.532], [8.112, 6.51, 23.488], [2.695, 10.204, 17.886], [4.397, 0.921, 17.961], [6.358, 1.301, 21.523], [4.611, 8.948, 23.535], [6.361, 7.802, 23.114], [4.329, 2.709, 12.555], [6.684, 4.02, 17.914], [9.86, 7.807, 23.111], [7.774, 9.392, 17.521], [4.595, 7.59, 18.948], [6.358, 2.553, 23.107], [8.112, 5.14, 22.015], [4.61, 6.508, 23.492], [9.936, 8.722, 15.727], [4.456, 2.381, 19.394], [5.21, 7.174, 11.063], [9.116, 8.306, 13.012], [10.011, 3.439, 15.278], [1.809, 7.656, 18.035], [10.299, 1.768, 14.785], [8.761, 0.65, 14.478], [5.118, 1.284, 13.115], [8.282, 0.559, 18.056], [1.181, 2.339, 19.523], [5.568, 5.152, 12.367], [7.918, 5.107, 12.81], [8.877, 9.304, 14.43], [5.258, 9.694, 17.076], [0.834, 4.57, 14.742], [2.959, 4.837, 12.059], [2.44, 3.971, 15.108], [5.862, 9.439, 15.438], [8.104, 5.772, 15.793], [0.636, 5.856, 15.937]]}, "structure_after_r2SCAN": {"cell_angstrom": [10.5, 10.5, 29.0], "elements": "O Si O Si O O O O O O Si O Si O O O O Si O Si O O O Si O O Si O O O O Si Si Si O O Si O Si O O O O O O O Si Si Si O Si O Si Si O Si O O O O Si O Si Si O O O O O O Si O O Hf O O O O O O O Hf O O Hf O O Hf Hf Hf Hf O O O O O Hf O O O O O Hf O Hf Hf Hf O Hf O Hf Hf O O O Hf O Hf Hf O O O O Hf O O O O O O Hf O O Hf O O Hf O O Hf Hf O O O Sr O O O Al O Al Al O O Sr Al O Al O O Al O O", "tags": "1000110001011011010110111001100111110001110011100010011110000100000001001121121222111222111222112121122121211221121121122122122221122211211222111111111111111111111", "positions_angstrom": [[1.083, 3.832, 10.201], [8.499, 0.38, 6.681], [6.005, 5.307, 8.273], [9.253, 5.872, 7.216], [6.586, 1.575, 12.32], [6.942, 3.499, 10.21], [2.183, 1.842, 8.462], [8.112, 10.235, 8.124], [0.698, 2.908, 6.541], [6.734, 8.778, 9.446], [9.8, 2.844, 7.388], [7.564, 6.688, 10.753], [1.015, 2.309, 9.534], [5.594, 0.103, 7.655], [2.089, 9.357, 14.759], [8.86, 2.408, 11.314], [1.512, 9.627, 8.13], [7.281, 1.66, 14.81], [10.091, 1.973, 8.725], [8.09, 7.687, 9.628], [4.479, 4.078, 10.145], [7.318, 10.379, 5.669], [6.7, 0.973, 9.947], [3.325, 9.194, 13.743], [7.154, 3.216, 14.421], [7.854, 5.862, 6.384], [1.434, 7.113, 6.367], [0.294, 1.946, 13.14], [2.91, 8.314, 10.068], [1.994, 0.681, 6.101], [9.397, 4.352, 7.755], [2.996, 4.063, 16.093], [10.142, 1.46, 11.798], [1.346, 4.916, 11.45], [9.373, 0.05, 11.897], [4.676, 8.622, 14.418], [5.011, 2.874, 6.466], [5.503, 6.865, 6.166], [4.252, 7.87, 6.174], [2.028, 4.484, 17.418], [9.283, 8.664, 10.128], [0.876, 1.3, 10.762], [9.069, 6.907, 8.479], [4.816, 9.271, 5.458], [4.11, 5.259, 16.255], [3.845, 10.514, 12.935], [4.349, 4.24, 11.819], [2.5, 8.381, 8.522], [2.096, 2.129, 6.857], [8.59, 2.023, 6.659], [2.01, 7.87, 11.354], [5.71, 4.23, 5.885], [5.738, 3.947, 9.149], [9.8, 9.022, 11.576], [0.902, 8.983, 11.648], [7.284, 2.065, 10.967], [1.268, 6.487, 10.964], [1.685, 7.072, 7.986], [0.053, 6.23, 6.248], [9.991, 10.393, 6.375], [1.025, 9.971, 6.6], [3.048, 7.975, 12.602], [6.66, 10.376, 8.836], [6.28, 5.552, 6.672], [3.852, 8.416, 7.64], [5.303, 1.534, 5.584], [3.381, 3.003, 6.432], [5.571, 2.79, 8.011], [1.128, 8.597, 5.772], [0.256, 4.826, 12.668], [5.718, 0.02, 6.031], [2.946, 6.941, 5.681], [9.549, 10.228, 17.755], [7.958, 4.091, 16.178], [5.972, 9.454, 21.345], [5.879, 0.805, 14.657], [6.475, 7.318, 17.585], [5.97, 4.207, 21.346], [9.444, 4.401, 17.577], [7.723, 3.881, 23.157], [7.722, 9.132, 23.158], [4.22, 5.322, 21.64], [4.19, 5.055, 19.467], [9.256, 7.29, 17.914], [8.071, 7.679, 16.266], [9.471, 9.455, 21.342], [0.729, 1.439, 23.105], [7.721, 10.57, 21.632], [0.428, 5.988, 17.522], [2.363, 3.641, 19.266], [6.252, 2.952, 19.227], [9.474, 1.481, 21.15], [4.223, 1.439, 23.104], [2.469, 4.208, 21.347], [7.177, 8.694, 14.562], [0.517, 1.026, 15.822], [4.223, 10.569, 21.632], [8.131, 2.037, 18.885], [0.72, 3.879, 23.165], [4.184, 10.165, 19.456], [7.628, 9.757, 19.427], [5.972, 6.731, 21.155], [2.471, 7.985, 22.736], [7.701, 4.383, 19.733], [2.471, 2.732, 22.732], [5.015, 5.892, 17.864], [9.472, 2.735, 22.733], [0.736, 9.568, 19.736], [0.856, 9.73, 16.291], [0.717, 9.132, 23.159], [0.721, 5.32, 21.639], [9.479, 8.9, 19.154], [6.014, 1.1, 18.164], [2.474, 1.485, 21.144], [7.82, 1.845, 16.356], [9.53, 3.408, 19.324], [4.217, 3.879, 23.16], [5.769, 9.141, 18.441], [2.539, 8.879, 19.075], [9.475, 4.204, 21.346], [7.714, 1.442, 23.102], [0.709, 5.109, 19.533], [0.728, 6.692, 23.108], [0.72, 10.571, 21.631], [3.58, 2.565, 16.394], [2.476, 6.735, 21.152], [2.47, 9.46, 21.35], [9.471, 6.731, 21.155], [7.723, 6.691, 23.11], [2.296, 10.348, 17.696], [3.982, 1.06, 17.638], [5.97, 1.482, 21.146], [4.223, 9.129, 23.158], [5.972, 7.983, 22.737], [4.299, 2.826, 12.568], [6.32, 4.171, 17.556], [9.472, 7.987, 22.734], [7.148, 9.634, 16.838], [4.194, 7.706, 18.599], [5.97, 2.734, 22.73], [7.723, 5.321, 21.637], [4.222, 6.688, 23.114], [9.658, 8.826, 15.449], [4.074, 2.523, 19.082], [5.662, 7.62, 12.152], [9.08, 8.276, 12.793], [9.707, 3.564, 14.989], [1.331, 7.843, 17.763], [10.101, 1.874, 14.694], [8.578, 0.76, 14.275], [4.97, 1.341, 13.041], [7.872, 0.618, 17.748], [0.814, 2.492, 19.174], [5.49, 5.259, 12.312], [7.987, 4.881, 12.349], [8.712, 9.417, 14.075], [4.717, 9.819, 16.802], [0.519, 4.681, 14.444], [2.848, 4.837, 11.983], [2.109, 4.085, 14.783], [5.81, 9.581, 15.391], [7.792, 5.902, 15.449], [0.294, 5.987, 15.61]]}, "run_times": ["melt and quench of 2 cells with the learned potential PET-MAD, 64 runs (163 atoms): 3,071 to 5,896 s each on 4 vCPUs (AMD EPYC, Intel Xeon).", "r²SCAN relaxation, 128 runs (163 atoms): 116 to 960 s each on 16 vCPUs (AMD EPYC, Intel Xeon).", "HSE06 single point, 4 runs (163 atoms): 497 to 855 s each on 16 vCPUs (AMD EPYC, Intel Xeon)."]}